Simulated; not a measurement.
{"material": "amorphous HfO₂", "defect": "Ba in place of Hf", "method": "These results are calculated by density functional theory, in the hybrid HSE06 unless a key names another functional. The film is modelled by 6 periodic cells, with no surface, which were chosen from 12 for a low energy and a wide gap. First the learned potential PET-MAD-S 1.6 quenched them from the melt at about 70 K/ps, with springs to keep hot anions from pairing. r²SCAN then aged each by keeping whichever of over 100 local disturbances lowered it, and r²SCAN+rVV10 relaxed it to zero stress. Plain r²SCAN then relaxed its atoms once more. Each site is a random Hf atom of a cell. The film only relaxes about the defect, and isn't melted or annealed with it, so an impurity that was there during growth may be bonded otherwise. Our plane-wave PAW DFT code relaxed each charge at fixed volume and spin, first in r²SCAN (500 eV) from distorted starts and from the neighbouring charges' structures, and then in HSE06 (450 eV) from the best of those, at Γ. Spin–orbit coupling and zero-point motion are left out. Charged cells have Kumagai and Oba's correction, and vertical levels that of Gake et al., both in our own code, with the film's dielectric constants from perturbation theory in r²SCAN, at Γ in one to three of its cells. A carrier that is trapped away from the defect gets a point charge of its own, even in a neutral cell. Where such a neutral has one pair and no spin, the defect's point charge is shifted by the dipole of the ions' moves. With a distant carrier the correction is rough, and can be off by more than the error stated below.", "known_error": "In our tests, mostly on vacancies, H and main-group guests in oxides and nitrides, a site's thermodynamic level in HSE06 moved by 0.05 eV in VASP at the same structures (root mean square), by 0.2 in a cell four times as large, and by 0.2 with 60% more starts, which moved a mean of six sites by 0.1. Most hardly moved, and a few by 1 eV or more. Those starts moved HSE06's vertical levels by 0.4 eV, and formation energies in both HSE06 and r²SCAN by 0.2, apart from two sites in Si₃N₄. Where we compared them, HSE06's gaps of such cells lay from about 1.5 eV under measured ones (SiO₂ and AlN) to about 1 over (Nb₂O₅), so whether a level near an edge is in a real film's gap isn't settled.", "check_against_measurements": "In HSE06, eleven vertical levels in amorphous oxides were 0.9 eV from measured absorption, photoemission and detrapping energies (root mean square), which misses our bar of 0.6, though an absorption also has the attraction that these leave out. The error in a change was 1.2 eV, against 2.1 for predicting none. HSE06's thermodynamic levels in two silicate glasses failed against redox potentials in melts: under 80% of pairs were in order, and changes were worse than predicting none. A melt compensates each charge and these cells don't, and the errors follow the defect's charge, by about 1 eV for each unit.", "definitions": "A level is the Fermi level at which two relaxed charges are equal in energy, whatever barrier lies between them. A vertical level keeps the atoms of its first charge, and has no attraction between electron and hole. Each method's edges are its own highest filled and lowest empty levels of the same cell with nothing added. They can be tail states, and they and the film's own traps can lie on the miscoordinated atoms that a fast quench leaves. U is the level at which a charge gains an electron less that at which it loses one. It is given only at sites where every carrier is on or beside the defect, and the spin on the Ba changes in both steps with no bond between anions made or broken, so its mean needn't be the difference of the mean levels. A carrier counts as spread if under about half of it lies in a sphere of 15 atoms' volume. So small a cell can't hold a shallow, hydrogen-like state. A state with no unpaired electron is spin-restricted. Some vertical levels' final states were also tried with two unpaired electrons, of parallel or opposed spins, and the lowest that is on or beside the defect counts. Each method has its own state of each charge, which is the lowest that it found before any correction, except that one with a spread carrier has to be 0.7 eV lower to count, and one with a carrier trapped elsewhere 0.5 eV. Charges that weren't tried can be lower, as the film itself can trap further carriers. A bond is any contact within 0.45 Å of the covalent radii's sum that no third atom bridges at over 80°. But two cations, or two anions, that have two N or O neighbours in common count as bonded only if they share a filled orbital near the gap. Formation energies have the Fermi level at the method's own valence edge, and exchange atoms with bcc Ba and hcp Hf. They leave out what the glass itself gained, where undoing the defect shows a gain. If the Ba held all the change, its formal valence would be the charge plus 4. An atom's spin or share is that in its Voronoi cell. Where a state lists contacts between the film's cations, two that have an N or O neighbour in common appear only if they share a filled orbital near the gap. A real bond can be missing from that list.", "charges_tried": ["0", "−1", "−2"], "site": "4 of 6", "place_angstrom": [6.67, 1.88, 3.67], "bonds_of_the_Hf_that_was_there_in_r2scan": "O at 2.07, O at 2.07, O at 2.12, O at 2.13, O at 2.17, O at 2.23, O at 2.60 Å", "the_host_cells_atoms_by_number_of_bonds_in_r2scan": {"Hf": {"5": 1, "6": 12, "7": 23}, "O": {"2": 1, "3": 48, "4": 23}}, "structure_before_relaxing_made_from_the_r2scan_host": {"lattice_angstrom": [[10.731, 0.354, -0.204], [0.352, 11.184, -0.263], [-0.196, -0.263, 11.079]], "positions_angstrom": {"Hf1": [8.15, 4.39, 10.36], "Hf2": [6.52, 8.17, 0.96], "Hf3": [5.05, 9.75, 4.28], "Hf4": [5.68, 4.62, 1.51], "Hf5": [9.13, 2.59, 6.93], "Hf6": [9.93, 0.0, 9.22], "Hf7": [9.82, 0.9, 3.98], "Hf8": [9.76, 9.43, 1.29], "Hf9": [4.0, 7.22, 2.78], "Hf10": [4.37, 0.43, 7.4], "Hf11": [1.1, 4.89, 3.71], "Hf12": [6.21, 9.71, 9.57], "Hf13": [2.88, 9.16, 7.96], "Hf14": [6.88, 1.65, 9.15], "Hf15": [8.8, 4.62, 2.67], "Hf16": [0.75, 5.02, 8.54], "Hf17": [2.84, 2.95, 1.49], "Hf18": [4.22, 3.53, 9.6], "Hf19": [8.93, 1.56, 1.19], "Hf20": [5.09, 0.73, 1.25], "Hf21": [7.72, 10.66, 6.11], "Hf22": [0.79, 6.07, 0.69], "Hf23": [3.02, 6.62, 5.92], "Hf24": [1.5, 8.84, 3.81], "Hf25": [3.48, 6.77, 10.52], "Hf26": [1.32, 0.41, 6.57], "Hf27": [8.81, 7.66, 9.38], "Hf28": [3.44, 3.35, 5.3], "Hf29": [8.58, 8.11, 4.08], "Hf30": [6.2, 4.93, 4.94], "Hf31": [9.03, 5.56, 6.01], "Hf32": [1.25, 0.03, 1.23], "Hf33": [10.7, 8.42, 6.75], "Hf34": [1.67, 1.64, 9.66], "Hf35": [5.88, 6.75, 8.15], "O36": [5.63, 9.95, 0.49], "O37": [5.1, 6.67, 1.01], "O38": [7.47, 6.11, 9.5], "O39": [10.81, 1.42, 2.28], "O40": [2.19, 3.48, 8.79], "O41": [7.95, 0.95, 5.09], "O42": [9.07, 11.05, 2.36], "O43": [10.54, 1.93, 5.62], "O44": [8.76, 2.49, 3.21], "O45": [7.03, 6.04, 6.59], "O46": [2.13, 6.72, 3.82], "O47": [0.91, 9.97, 7.49], "O48": [4.83, 2.74, 2.04], "O49": [7.5, 5.55, 1.09], "O50": [7.88, 6.13, 4.14], "O51": [3.53, 10.28, 5.97], "O52": [2.49, 0.38, 8.3], "O53": [5.38, 7.78, 9.98], "O54": [5.5, 0.1, 5.78], "O55": [1.67, 4.58, 1.75], "O56": [1.22, 2.21, 0.44], "O57": [6.34, -0.13, 8.14], "O58": [2.55, 7.16, 1.2], "O59": [5.06, 2.26, 8.2], "O60": [8.18, 8.28, 2.1], "O61": [4.12, 7.58, 7.42], "O62": [6.98, 1.55, 1.65], "O63": [10.22, 4.3, 7.11], "O64": [2.44, 3.2, 3.6], "O65": [2.91, 1.73, 6.24], "O66": [9.73, 9.28, 8.5], "O67": [1.78, 5.71, 10.11], "O68": [10.23, 11.03, 0.0], "O69": [3.05, 0.75, 1.72], "O70": [9.72, 6.76, 7.74], "O71": [7.91, 3.78, 5.74], "O72": [10.1, 5.19, 10.02], "O73": [3.5, 1.85, 10.62], "O74": [8.49, 0.78, 7.7], "O75": [9.36, 9.54, 5.64], "O76": [4.84, 5.41, 3.28], "O77": [4.58, 10.01, 8.48], "O78": [1.73, 8.3, 5.84], "O79": [1.09, 10.66, 4.57], "O80": [3.34, 9.27, 3.18], "O81": [6.86, 3.97, 3.11], "O82": [3.91, 4.5, 0.41], "O83": [5.89, 0.49, 10.49], "O84": [5.64, 8.46, 2.71], "O85": [1.08, 9.51, 1.84], "O86": [5.39, 2.95, 4.89], "O87": [10.1, 4.61, 4.29], "O88": [6.19, 3.38, 10.49], "O89": [7.15, 8.39, 8.21], "O90": [10.33, 7.99, -0.09], "O91": [2.65, 8.36, 9.71], "O92": [4.42, 7.64, 4.81], "O93": [6.98, 9.12, 4.89], "O94": [10.78, 1.75, 8.21], "O95": [1.06, -0.29, 10.27], "O96": [4.49, 5.06, 6.08], "O97": [8.91, 12.51, 9.95], "O98": [8.02, 9.16, -0.31], "O99": [4.52, 5.47, 9.13], "O100": [-0.42, 8.39, 3.39], "O101": [1.52, 6.6, 7.56], "O102": [5.43, 0.21, 3.24], "O103": [2.0, 4.79, 5.6], "O104": [8.94, 3.34, 11.97], "O105": [10.29, 6.02, 2.15], "O106": [8.04, 3.32, 8.59], "O107": [10.03, 7.14, 5.25], "Ba108": [6.67, 1.88, 3.67]}}, "gap_in_hse06_ev": 5.55, "gap_in_r2scan_ev": 4.42, "levels": [{"charges": "0/−1", "above_valence_edge_in_hse06_ev": 2.62, "below_conduction_edge_in_hse06_ev": 2.93, "above_valence_edge_in_r2scan_ev": 1.71, "notes_on_hse06": ["Here the spin changes on the atoms beside the Ba, and hardly on the Ba itself."]}, {"charges": "−1/−2", "above_valence_edge_in_hse06_ev": 1.35, "below_conduction_edge_in_hse06_ev": 4.2, "above_valence_edge_in_r2scan_ev": 0.65, "notes_on_hse06": ["Here the spin changes on the atoms beside the Ba, and hardly on the Ba itself."]}, {"charges": "0/−2", "above_valence_edge_in_hse06_ev": 1.98, "below_conduction_edge_in_hse06_ev": 3.57, "above_valence_edge_in_r2scan_ev": 1.18}], "vertical_levels": [{"from_charge": "−1", "to_charge": "0", "above_valence_edge_in_hse06_ev": -0.23, "below_conduction_edge_in_hse06_ev": 5.78, "notes_on_hse06": ["Here it lies within the valence band."]}, {"from_charge": "−1", "to_charge": "−2", "above_valence_edge_in_hse06_ev": 3.01, "below_conduction_edge_in_hse06_ev": 2.54}, {"from_charge": "−2", "to_charge": "−1", "above_valence_edge_in_hse06_ev": 0.15, "below_conduction_edge_in_hse06_ev": 5.4}], "states_in_hse06": [{"charge": "0", "unpaired_electrons": 0, "carriers": "on or beside the defect", "lowest_of_the_charges_tried_at_fermi_levels": "below 1.98 eV", "formation_energy_in_r2scan_ev": 5.51, "bonds_of_the_added_Ba": "O at 2.47, O at 2.50, O at 2.53, O at 2.55, O at 2.69, O at 2.70, O at 2.85, O at 2.98, O at 2.99 Å", "new_bonds_between_anions": ["O42–O62 at 1.44 Å"], "other_minima": [{"uncorrected_energy_over_this_in_hse06_ev": 0.75, "unpaired_electrons": 0}], "unpaired_electrons_tried_in_either_method": [0, 2], "starts": {"HSE06": 2, "r²SCAN": 17}, "largest_force_ev_per_angstrom": 0.016, "relaxed_positions_of_atoms_that_moved_over_0.15_angstrom": {"Hf7": [9.98, 0.78, 3.99], "Hf8": [9.58, 9.42, 1.17], "Hf13": [2.75, 9.5, 8.66], "Hf14": [6.96, 1.62, 9.29], "Hf19": [9.72, 1.71, 1.08], "Hf20": [4.89, 0.66, 1.29], "Hf21": [7.76, 10.63, 6.25], "Hf22": [0.82, 6.4, 0.82], "Hf23": [3.0, 6.86, 6.15], "Hf24": [1.33, 8.77, 3.75], "Hf27": [8.68, 7.62, 9.25], "Hf30": [6.26, 5.1, 5.01], "Hf32": [1.59, -0.91, 1.19], "O38": [7.34, 6.08, 9.37], "O39": [11.13, 0.57, 2.24], "O40": [2.11, 3.52, 8.93], "O41": [8.42, 0.78, 5.38], "O42": [8.81, 11.29, 2.12], "O43": [10.71, 1.94, 5.54], "O44": [9.44, 2.49, 2.99], "O45": [7.23, 6.09, 6.61], "O46": [2.0, 6.78, 3.62], "O47": [1.01, 9.87, 7.56], "O51": [3.62, 10.47, 5.88], "O54": [5.63, 0.2, 5.81], "O56": [0.94, 2.22, 0.45], "O58": [2.75, 6.98, 1.2], "O61": [3.73, 7.79, 7.84], "O62": [7.72, 1.0, 1.53], "O67": [1.66, 6.01, 10.11], "O68": [10.49, 10.79, -0.07], "O69": [2.92, 0.6, 1.43], "O73": [3.35, 1.9, 10.63], "O74": [8.49, 0.74, 7.85], "O75": [9.21, 9.33, 5.86], "O77": [4.56, 10.16, 8.6], "O78": [1.56, 8.24, 5.69], "O79": [1.21, 10.6, 4.65], "O80": [2.94, 9.38, 2.71], "O81": [6.96, 4.1, 3.08], "O85": [0.8, 8.5, 1.65], "O86": [5.24, 3.39, 5.24], "O90": [9.98, 7.84, -0.16], "O91": [2.69, 8.65, 10.47], "O92": [4.07, 7.98, 4.75], "O95": [1.19, -0.38, 10.24], "O96": [4.8, 5.86, 6.34], "O97": [9.09, 12.41, 10.0], "O100": [-0.71, 9.2, 3.53], "O102": [5.02, 0.02, 3.16], "O103": [2.26, 4.96, 5.49], "O105": [10.29, 6.18, 2.21], "Ba108": [6.69, 1.78, 3.89]}}, {"charge": "−1", "unpaired_electrons": 1, "carriers": "on or beside the defect", "formation_energy_in_r2scan_ev": 7.22, "correction_included_in_hse06_ev": 0.11, "bonds_of_the_added_Ba": "O at 2.36, O at 2.57, O at 2.57, O at 2.58, O at 2.60, O at 2.66, O at 2.71, O at 2.82, O at 2.96, O at 3.19 Å", "atoms_with_most_spin": [{"atom": "O62", "spin": 0.67, "from_the_added_atom_angstrom": 2.7, "bonds": "Hf at 2.06, Hf at 2.15, Ba at 2.71 Å"}, {"atom": "O83", "spin": 0.27, "from_the_added_atom_angstrom": 4.6, "bonds": "Hf at 2.05, Hf at 2.13, Hf at 2.15 Å"}], "other_minima": [{"uncorrected_energy_over_this_in_hse06_ev": 0.08, "unpaired_electrons": 1}], "unpaired_electrons_tried_in_either_method": [1], "starts": {"HSE06": 4, "r²SCAN": 10}, "largest_force_ev_per_angstrom": 0.046, "relaxed_positions_of_atoms_that_moved_over_0.15_angstrom": {"Hf7": [9.97, 1.17, 4.0], "Hf19": [9.07, 1.64, 1.19], "Hf21": [7.84, 10.65, 6.2], "Hf28": [3.3, 3.41, 5.43], "Hf30": [5.83, 5.32, 4.81], "O39": [10.95, 1.49, 2.21], "O41": [8.47, 0.91, 5.43], "O42": [9.24, 11.17, 2.46], "O43": [10.8, 2.15, 5.6], "O44": [8.9, 2.65, 3.07], "O48": [4.89, 2.67, 1.86], "O49": [7.45, 5.75, 0.98], "O51": [3.7, 10.22, 5.97], "O54": [5.67, 0.17, 5.78], "O60": [8.15, 8.42, 2.17], "O62": [7.1, 1.07, 1.39], "O71": [8.04, 3.67, 5.77], "O74": [8.5, 0.75, 7.87], "O76": [4.53, 5.28, 3.06], "O80": [3.36, 9.1, 3.39], "O81": [6.79, 4.29, 3.07], "O86": [5.15, 3.42, 4.94], "O92": [4.63, 7.11, 4.77], "O96": [4.29, 5.11, 6.35], "O102": [5.11, -0.09, 3.16], "O103": [1.86, 4.85, 5.62], "O104": [8.82, 3.44, 11.92], "Ba108": [6.6, 1.85, 3.93]}}, {"charge": "−2", "unpaired_electrons": 0, "lowest_of_the_charges_tried_at_fermi_levels": "above 1.98 eV", "formation_energy_in_r2scan_ev": 7.87, "correction_included_in_hse06_ev": 0.43, "bonds_of_the_added_Ba": "O at 2.44, O at 2.55, O at 2.56, O at 2.61, O at 2.61, O at 2.62, O at 2.69, O at 2.88, O at 2.95 Å", "unpaired_electrons_tried_in_either_method": [0], "starts": {"HSE06": 3, "r²SCAN": 10}, "largest_force_ev_per_angstrom": 0.035, "relaxed_positions_of_atoms_that_moved_over_0.15_angstrom": {"Hf2": [6.58, 8.02, 0.95], "Hf3": [5.18, 9.68, 4.22], "Hf7": [9.96, 1.16, 4.01], "Hf13": [2.71, 9.29, 8.49], "Hf16": [0.98, 5.2, 8.13], "Hf17": [2.86, 2.94, 1.26], "Hf20": [5.19, 0.63, 1.31], "Hf22": [0.68, 5.94, 0.66], "Hf23": [3.03, 6.95, 6.08], "Hf25": [3.41, 6.61, 10.55], "Hf26": [1.59, 0.15, 6.3], "Hf27": [8.87, 7.5, 9.4], "Hf28": [3.26, 3.57, 5.96], "Hf30": [5.83, 5.42, 4.87], "Hf34": [1.66, 1.69, 9.45], "O36": [5.76, 9.85, 0.5], "O38": [7.38, 6.07, 9.36], "O39": [10.94, 1.54, 2.2], "O40": [2.37, 3.45, 8.35], "O41": [8.42, 0.96, 5.43], "O42": [9.34, 11.09, 2.48], "O43": [10.86, 1.89, 5.77], "O44": [8.91, 2.66, 3.17], "O48": [4.81, 2.73, 1.87], "O49": [7.41, 5.73, 1.0], "O51": [3.74, 10.21, 5.81], "O54": [5.69, 0.11, 5.77], "O55": [1.64, 4.44, 1.89], "O56": [1.21, 2.24, 0.24], "O58": [2.45, 6.97, 1.23], "O61": [4.08, 7.9, 7.54], "O62": [7.05, 1.31, 1.63], "O64": [2.34, 3.53, 4.24], "O65": [3.11, 1.59, 6.15], "O67": [1.67, 5.54, 10.0], "O69": [3.07, 0.81, 1.57], "O70": [9.89, 6.76, 7.73], "O71": [8.09, 3.69, 5.84], "O72": [9.8, 5.41, 10.14], "O73": [3.43, 1.97, 10.46], "O74": [8.47, 0.72, 7.87], "O76": [4.59, 5.33, 3.13], "O77": [4.49, 10.13, 8.68], "O78": [1.62, 8.47, 5.69], "O79": [1.18, 10.71, 4.28], "O80": [3.4, 9.08, 3.27], "O81": [6.78, 4.3, 3.13], "O84": [5.69, 8.24, 2.71], "O86": [5.07, 3.59, 5.21], "O91": [2.68, 8.39, 10.16], "O92": [4.67, 7.29, 4.82], "O94": [10.58, 1.87, 8.51], "O95": [1.17, -0.35, 10.16], "O96": [4.38, 5.45, 6.53], "O100": [-0.35, 8.21, 3.24], "O101": [1.64, 7.2, 7.83], "O102": [5.15, -0.12, 3.17], "O103": [1.83, 5.19, 6.22], "O104": [8.75, 3.4, 11.96], "Ba108": [6.48, 1.95, 4.09]}}]}